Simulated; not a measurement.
{"formula": "Co2SbTe", "space_group": "P-6m2", "property": "magnetic ordering temperature, exchange couplings and magnons", "method": {"name": "r²SCAN linear response, with a classical Monte Carlo", "program": "The DFT code and UppASD 6.0.2"}, "notes": ["The spins are turned slightly, with all the electrons free to relax, and the energy is mapped on E = −Σ J e·e over pairs of unit vectors, so a positive J favours parallel spins.", "The Curie–Weiss temperature is much rougher than an ordering temperature, and can have the wrong sign where couplings compete.", "A coupling's neighbours are the number of such pairs that an atom of its first site has, on average.", "The values leave out spin–orbit coupling.", "The remaining notes are on the crystal's structure and ground state.", "r²SCAN can give a metal moments that are too large, or that the real one lacks, and can choose the wrong order.", "r²SCAN puts the magnetic metals Cr, Fe and Co too low in energy beside many of their compounds, so this crystal's energy above the hull may be too high."], "caution": "Some of these results are doubtful; see the notes after them.", "structure": {"cell": {"a": 4.084, "c": 5.059}, "sites": [["Co", "2g", 0, 0, 0.2424], ["Sb", "1c", "1/3", "2/3", 0], ["Te", "1f", "2/3", "1/3", 0.5]], "relaxed_in": "r²SCAN", "starting_structure": "a calculated one from the Materials Project"}, "values": {"curie_temperature_K": 580, "mean_field_temperature_K": 751, "curie_weiss_temperature_K": 751, "model_keeps_the_order": true, "magnon_bandwidth_meV": 673, "spin_wave_stiffness_meV_Å2": 770, "exchange_stiffness_pJ_per_m": 11, "mean_spins_with_what_they_induce_μB": {"Co": 1.33}, "chief_couplings": [{"pair": "Co–Co", "distance_Å": 2.45, "neighbours": 1, "J_meV": 61.3}, {"pair": "Co–Co", "distance_Å": 2.61, "neighbours": 1, "J_meV": 14.5}, {"pair": "Co–Co", "distance_Å": 4.08, "neighbours": 6, "J_meV": -6.9}, {"pair": "Co–Co", "distance_Å": 4.76, "neighbours": 6, "J_meV": 18.8}, {"pair": "Co–Co", "distance_Å": 4.85, "neighbours": 6, "J_meV": 8.8}, {"pair": "Co–Co", "distance_Å": 8.69, "neighbours": 6, "J_meV": 2.3}, {"pair": "Co–Co", "distance_Å": 8.69, "neighbours": 12, "J_meV": 0.2}]}, "ground_state": {"method": "r²SCAN", "program": "dft", "energy_above_hull_meV_per_atom": 114, "magnetic_order": "ferromagnetic"}, "repeats": [{"of": "the spins' linear response", "report": ["It gave no result. No other code that we have gives this response for a metal."]}], "notes_on_the_results": {"notes": ["In this calculation it is a metal. The moment on Sb (0.20 μB) counts as induced, and not as a spin. Induced moments are by Hirshfeld's partitioning.", "All of one atom's couplings add up to: Co +194 meV. The model fades them out between 12 and 24 Å, and each sum is of the faded ones, though the chief couplings are given whole.", "In the model this order is stable against every small turn, so no spiral, canting or other order lies lower.", "Couplings that oppose this order cancel 33% of those that favour it. The Monte Carlo's figure is sensitive to errors in that share.", "The magnons are from linear spin-wave theory without anisotropy. The higher magnons would be broadened by the electrons' spin flips.", "The response is on a k-mesh of 1,440 points, with a smearing of 0.1 eV.", "A metal's distant couplings converge slowly. In our test on 142 metals of up to 16 atoms, by the force theorem, a k-mesh 1.5 times as fine, with the couplings faded out by 36 Å, changed the mean-field temperature by a median 1%. It changed those stiffnesses and magnon speeds that we would give as values by a median 3%, and one in ten by over 14%, and it reversed the order's stability against small turns in 9 of the metals."]}, "run_times": {"this_property": ["r²SCAN single point (4 atoms, 294 k-points, spin-polarised, light settings): 9 s on 4 vCPUs (Intel Xeon).", "r²SCAN single point with exchange couplings (4 atoms, 1,440 k-points, spin-polarised): 9.2 min on 4 vCPUs (Intel Xeon).", "UppASD, classical Heisenberg Monte Carlo temperature scan with the model's ground state and spin waves (2 spins and 1,596 couplings per cell, supercells of some thousands of spins): 5.2 min on 4 vCPUs (AMD EPYC).", "Together these used 58 vCPU-minutes."]}}